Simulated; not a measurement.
{"formula": "W3Te2Se4", "space_group": "P-6m2", "property": "electronic permittivity and Born charges", "method": {"name": "HSE06 perturbation theory, with the ions held, on the structure from r²SCAN+rVV10", "program": "dft", "known_error": "In our tests of HSE06 on 19 crystals without moments, the electronic permittivity was typically 2% from the measured one, and at worst 35% too low."}, "notes": ["The indices and the reflectance, at normal incidence, hold well below the gap and above the vibrations, and the polarisability is by Clausius and Mossotti's relation. A single permittivity is a mean over directions, and the single index and the reflectance follow from the mean electronic permittivity. The principal indices are listed lowest first, and the birefringence is their spread.", "Tensors have x along a and y in the plane of a and b, and a Born tensor is that of the atom at its site's listed position, with a row for each direction of the field. An element's sites are numbered in the structure's order.", "The structure's stability wasn't tested in HSE06.", "The values leave out spin–orbit coupling.", "The remaining notes are on the crystal's structure and ground state.", "Without spin–orbit coupling, a narrow gap in r²SCAN+rVV10 of a compound of Sb, Te, Hg or Tl can be too wide as well as too narrow.", "With spin–orbit coupling a gap in r²SCAN+rVV10 is usually too narrow, so it needn't be nearer the real one than the gap without."], "caution": "Some of these results are doubtful; see the notes after them.", "values": {"electronic_permittivity": 11.9, "refractive_index": 3.45, "principal_refractive_indices": [2.403, 3.867, 3.867], "birefringence": 1.464, "reflectance_below_the_gap": 0.303, "electronic_polarisability_Å3_per_formula_unit": 38.6, "electronic_permittivity_tensor": [[15.0, 0, 0], [0, 15.0, 0], [0, 0, 5.78]], "born_charges_e": [{"site": "W1", "mean": -2.05, "tensor": [[-2.73, 0, 0], [0, -2.73, 0], [0, 0, -0.69]]}, {"site": "W2", "mean": -0.97, "tensor": [[-1.16, 0, 0], [0, -1.16, 0], [0, 0, -0.6]]}, {"site": "Te", "mean": 1.02, "tensor": [[1.36, 0, 0], [0, 1.36, 0], [0, 0, 0.33]]}, {"site": "Se1", "mean": 0.5, "tensor": [[0.58, 0, 0], [0, 0.58, 0], [0, 0, 0.33]]}, {"site": "Se2", "mean": 0.48, "tensor": [[0.57, 0, 0], [0, 0.57, 0], [0, 0, 0.29]]}]}, "structure": {"cell": {"a": 3.373, "c": 20.91}, "sites": [["W", "1a", 0, 0, 0], ["W", "2h", "1/3", "2/3", 0.3295], ["Te", "2h", "1/3", "2/3", 0.0893], ["Se", "2g", 0, 0, 0.251], ["Se", "2g", 0, 0, 0.4079]], "relaxed_in": "r²SCAN+rVV10", "starting_structure": "a calculated one from the Alexandria database"}, "ground_state": {"method": "r²SCAN+rVV10", "program": "dft", "energy_above_hull_meV_per_atom": 50, "magnetic_order": "none"}, "notes_on_the_results": {"notes": ["Those differ slightly, which adds to the error of any difference between the runs, and can by itself fail a check.", "The field's k-mesh was a little too coarse. So HSE06's response is corrected by two thirds of the change that r²SCAN shows from that mesh to a converged one, since HSE06's electronic permittivity changed by about that share in our tests. Uncorrected, the mean electronic permittivity is 11.70.", "Where the gap without exact exchange is narrow or closed, as it is here, HSE06's electronic permittivity can be far off.", "The remaining notes are on the crystal's structure and ground state.", "In a separate calculation of its elastic constants at 0 K, a strain lowered the structure's energy, so it came out mechanically unstable. These values are for it undistorted."]}, "run_times": {"this_property": ["HSE06 single point (9 atoms, 98 k-points): 16 s on 16 vCPUs (AMD EPYC).", "HSE06 DFPT permittivity and Born charges with their ground state (9 atoms, 98 k-points): 6.1 min on 32 vCPUs (AMD EPYC).", "r²SCAN DFPT permittivity and Born charges with their ground state (9 atoms, 98 k-points): 65 s on 16 vCPUs (AMD EPYC).", "r²SCAN DFPT permittivity and Born charges with their ground state (9 atoms, 162 k-points, further k-points of its own for the field's response): 37 s on 16 vCPUs (AMD EPYC).", "Together these used 3.8 vCPU-hours."]}}